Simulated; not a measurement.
{"formula": "VFe4Co", "space_group": "P4/mmm", "property": "band gap", "method": {"name": "HSE06, without phonons or spin–orbit coupling", "program": "dft", "known_error": "In our tests HSE06 closed several narrow gaps, of up to 0.3 eV, and an optical one of 0.75 eV. A zero can also be false where the real crystal has a lower symmetry."}, "notes": ["The remaining notes are on the crystal's structure and ground state.", "r²SCAN puts the magnetic metals Cr, Fe and Co too low in energy beside many of their compounds, so one that has been made can seem unstable, most of all where that element is among its competing phases.", "r²SCAN can give a metal moments that are too large, or that the real one lacks, and can choose the wrong order."], "values": {"band_gap_eV": 0.0}, "structure": {"cell": {"a": 2.882, "c": 8.56}, "sites": [["V", "1a", 0, 0, 0], ["Fe", "2g", 0, 0, 0.3382], ["Fe", "2h", 0.5, 0.5, 0.1693], ["Co", "1d", 0.5, 0.5, 0.5]], "relaxed_in": "r²SCAN", "starting_structure": "a calculated one from the Alexandria database"}, "ground_state": {"method": "r²SCAN", "program": "dft", "energy_above_hull_meV_per_atom": 20, "band_gap_eV": 0.0, "magnetic_order": "ferrimagnetic"}, "notes_on_the_results": {"notes": ["Neither spin has a gap at the Fermi level in HSE06."]}, "run_times": {"this_property": ["HSE06 single point with band energies (6 atoms, 200 k-points, bands at 10 k-points, spin-polarised): 5.1 min on 16 vCPUs (AMD EPYC).", "HSE06 single point (6 atoms, 200 k-points, spin-polarised): 68 s on 16 vCPUs (AMD EPYC).", "Together these used 99 vCPU-minutes."]}}